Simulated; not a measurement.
{"formula": "Ba2CeThS6", "space_group": "P2_1/c", "property": "Bader charges", "method": {"name": "r²SCAN+rVV10, with Bader's analysis of the density", "program": "our DFT code", "known_error": "In our tests on over 100 crystals, our DFT code's and VASP's mean charges of an element differed by 0.01 e in the median, and by about 0.3 e at most, in perchlorates, where our DFT code's match a calculation with all the electrons."}, "notes": ["A Bader charge is not an oxidation state: in a salt it's usually smaller, and in an alloy it also counts how the atoms share the space.", "Our own script averages the atoms' charges, and gives any maximum of the density on a bond between two like atoms of a non-metal or metalloid to those atoms.", "The values leave out spin–orbit coupling.", "The remaining notes are on the crystal's structure and ground state.", "r²SCAN leaves the 4f electron of trivalent Ce at the Fermi level, which can make an insulator a metal. A partly filled 4f shell has several states in r²SCAN, and a calculation can end in one that is up to 0.1 eV per atom above the lowest.", "The gap in r²SCAN+rVV10 is typically 20 to 30% too narrow, by our tests.", "With spin–orbit coupling a gap in r²SCAN+rVV10 is usually too narrow, so it needn't be nearer the real one than the gap without."], "caution": "The crystal's structure or ground state is in some doubt; see the notes after the results.", "structure": {"cell": {"a": 7.262, "b": 7.609, "c": 12.724, "beta": 124.65}, "sites": [["Ba", "4e", 0.2301, 0.0668, 0.7498], ["Ce", "2a", 0, 0, 0], ["Th", "2d", 0.5, 0, 0.5], ["S", "4e", 0.1421, 0.2018, 0.4481], ["S", "4e", 0.249, 0.6976, 0.4485], ["S", "4e", 0.346, 0.0285, 0.2472]], "relaxed_in": "r²SCAN+rVV10", "starting_structure": "a calculated one from the Alexandria database"}, "values": {"mean_charges_e": {"Ba": 1.53, "Ce": 1.98, "Th": 2.36, "S": -1.23}, "mean_basin_volumes_Å3": {"Ba": 27.6, "Ce": 18.2, "Th": 20.6, "S": 32.5}}, "ground_state": {"method": "r²SCAN+rVV10", "program": "our DFT code", "energy_above_hull_meV_per_atom": 37, "magnetic_order": "none"}, "notes_on_the_results": {"notes": ["The remaining notes are on the crystal's structure and ground state.", "Its Ce comes out tetravalent, with no moment, which is doubtful in a compound without N, O, F or Cl: in our tests Ce was trivalent in all 30 such compounds that had a gap and a measured structure, though most of their formulas ask for that. So the real crystal, if it exists, may have moments on Ce, and then a narrower gap or none, whatever the method's usual error."]}, "run_times": {"this_property": ["Our DFT code, r²SCAN+rVV10 single point with Bader charges (20 atoms, 72 k-points): 24 s on 16 vCPUs (Intel Xeon)."]}}